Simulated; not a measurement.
{"property": "XPS core-level shifts at a defect", "host": "β-Ga₂O₃", "formula": "Ga2O3", "space_group": "C2/m", "defect": "Cl on a site of O next to Li on a site of Ga", "symbol": "Cl_O–Li_Ga(-1)", "charge": -1, "series": ["Core-level shifts of Li in β-Ga₂O₃", "Core-level shifts of Cl in β-Ga₂O₃", "Core-level shifts of the host's atoms around a guest on a site of O next to Li on a site of Ga in β-Ga₂O₃"], "method": "Every value is calculated by DFT, and not measured, in the plane-wave PAW program VASP 6.6.1. The cell has 170 sites, on a lattice from r²SCAN in our DFT code, with one mean-value k-point, a cutoff of 410 eV, a finer grid for the density than usual and the PAW files Cl_GW, Ga_d_GW, Li_GW and O. The start is the lowest state of this charge in an earlier search of many sites, shapes and spins, in r²SCAN and HSE06. Its relaxation is in the meta-GGA r²SCAN, as a closed shell. That state's bonds, charges and core levels are used to choose at most three atoms, within 5.5 Å of the defect. On that structure, r²SCAN, the screened hybrid HSE06 and the GGA PBEsol give each one's binding energy as the difference of two total energies (ΔSCF), without and with a whole core hole. Its electron leaves the cell, the valence electrons relax, and the atoms and the other core electrons are held. The hole has no spin, and there is no spin–orbit coupling. Such an energy holds a constant of the PAW file, so only its shift is given, from a reference in the same supercell. Our own code aligns each cell with the perfect one by its far atoms' core levels, and takes out the potential of a charged defect's images, as Kumagai and Oba's point charges (Phys. Rev. B 89, 195205) in the crystal's calculated static permittivity. Bader charges are from critic2, with the smooth valence density summed in the whole density's basins, so they can differ from all-electron ones. The warm-ups start from neutral atoms' density, which in a charged cell draws a harmless warning from VASP's mixer (BRMIX).", "definitions": "A positive shift is to a higher binding energy. It's that between two peaks of one sample, with one Fermi level, in the limit of few defects. A defect that moves the Fermi level also moves all the peaks together, which isn't counted. A charged defect's own potential is counted, with no screening by free carriers or by a nearby defect of the other sign. The initial-state part is from the Kohn–Sham core level in the ground state, and the screening part is the rest, which is negative where the electrons screen the hole better than at the reference. The final state is the one that an SCF with a closed shell reached, and there are no satellites, widths or intensities. Few atoms lie beside a dilute defect, so a shift doesn't show that its peak could be seen. A small v is a vacancy.", "lab_check": "This method missed its lab check, whose mark was a mean miss of 25%. On 36 shifts of a host's atom with one or two known bonds changed, r²SCAN's mean miss was 0.63 eV, or 56% of the measured shifts' mean size (59% in HSE06 and 52% in PBEsol). Of the 34 that were measured at 0.3 eV or more, it gave 33 the right sign and 1 almost no shift, but it gave the smaller shift of Si–H in silicon the wrong sign. All are lines of O, C, Si, Ge or As, so no metal's line was checked, and none was measured at a lone defect in a bulk crystal. They are of the same bond at a surface, at an interface or in a film, where its strain, screening and charge differ. Our shift was too large in 13 of the 14 where our defect was charged (mostly O–H), and too small in 15 of the 22 where it was neutral. On 6 shifts between two forms of a guest, mostly in heavily doped or implanted samples, r²SCAN's mean miss was 2.55 eV (89%), with every sign right. Most of that miss is from two shifts in SiO₂ between forms of opposite charge, which it made about 2.5 times too large.", "known_error": "In our tests in r²SCAN, a cell about twice as large moved 35 shifts at 16 charged defects by a mean 0.02 eV (1.5% of their mean size) and at most 0.08, and 12 shifts at 6 neutral ones by a mean 0.04 eV (6%) and at most 0.15, at a deep defect in silicon. A cutoff of 600 eV with harder PAW files for the light elements moved 20 shifts by a mean 0.01 eV (0.7%). Like atoms' core levels in the perfect cells differ by up to 0.04 eV, and mostly by under 0.01, so a shift of under 0.1 eV means little. Searching 61 defects again, with three times the random moves, found a lower state at 7 of their 183 stable charges (4%).", "lines": [{"line": "Li 1s", "atom": "Li1", "which": "the defect's own Li", "neighbours_in_r²SCAN": "3 O at 1.81 to 1.85 Å and 1 Cl at 2.28 Å", "Bader_charge_in_r²SCAN_e": 0.84, "against": "the line of Li_Ga(-2) in the same crystal", "shift_eV": {"r²SCAN": -0.15, "HSE06": -0.17, "PBEsol": -0.11}, "agreement_between_methods": "The three methods agree on the sign. They span 0.06 eV, or 42% of their mean size.", "parts_in_r²SCAN_eV": {"initial_state": 0.12, "screening": -0.27}, "alignment_and_images_included_in_r²SCAN_eV": 0.37, "reference_sites_in_r²SCAN": [{"neighbours": "6 O at 1.98 to 2.26 Å", "Bader_charge_e": 0.87}]}, {"line": "Cl 2p", "atom": "Cl2", "which": "the defect's own Cl", "neighbours_in_r²SCAN": "1 Li at 2.28 Å, 2 Ga at 2.32 Å and 5 O at 2.90 to 2.95 Å", "Bader_charge_in_r²SCAN_e": -0.64, "against": "the line of Cl_O(+1) in the same crystal", "shift_eV": {"r²SCAN": -1.37, "HSE06": -1.4, "PBEsol": -1.31}, "agreement_between_methods": "The three methods agree on the sign. They span 0.09 eV, or 7% of their mean size.", "parts_in_r²SCAN_eV": {"initial_state": -1.44, "screening": 0.07}, "alignment_and_images_included_in_r²SCAN_eV": -0.68, "reference_sites_in_r²SCAN": [{"neighbours": "3 Ga at 2.27 to 2.39 Å and 5 O at 2.84 to 2.88 Å", "Bader_charge_e": -0.63}]}, {"line": "O 1s", "atom": "O3", "which": "the O whose bonds the defect changes most, or one of several such, which is on or near a site of its own, 1.8 Å from the nearest part of the defect", "neighbours_in_r²SCAN": "2 Ga at 1.78 to 1.83 Å and 1 Li at 1.81 Å", "Bader_charge_in_r²SCAN_e": -1.33, "against": "the line of O on the same kind of site in the perfect crystal", "shift_eV": {"r²SCAN": -1.68, "HSE06": -1.72, "PBEsol": -1.62}, "shift_from_the_mean_line_of_all_its_sites_eV": {"r²SCAN": -1.55, "HSE06": -1.59, "PBEsol": -1.51}, "agreement_between_methods": "The three methods agree on the sign. They span 0.10 eV, or 6% of their mean size.", "parts_in_r²SCAN_eV": {"initial_state": -1.77, "screening": 0.09}, "alignment_and_images_included_in_r²SCAN_eV": -0.31, "reference_sites_in_r²SCAN": [{"share": 0.33, "neighbours": "4 Ga at 1.87 to 2.08 Å", "Bader_charge_e": -1.31, "shift_from_the_mean_eV": 0.1}, {"is_this_atom's": true, "share": 0.33, "neighbours": "3 Ga at 1.84 to 1.94 Å", "Bader_charge_e": -1.3, "shift_from_the_mean_eV": 0.12}, {"share": 0.33, "neighbours": "3 Ga at 1.84 to 1.94 Å", "Bader_charge_e": -1.3, "shift_from_the_mean_eV": -0.22}]}], "structure_in_r²SCAN": {"shape": "One Li lies 0.62 Å from a 4-fold site of Ga, with 3 O at 1.81 to 1.85 Å and 1 Cl at 2.28 Å. One Cl lies 0.34 Å from a 3-fold site of O, with 1 Li at 2.28 Å, 2 Ga at 2.32 Å and 5 O at 2.90 to 2.95 Å. Those two atoms are 2.28 Å apart. The site of Ga that holds Li is of kind 1 of 2, which has 4 O at 1.84 to 1.87 Å in the perfect crystal. The site of O that holds Cl is of kind 3 of 3, which has 3 Ga at 1.84 to 1.94 Å in the perfect crystal.", "largest_force_eV_per_Å": 0.03, "triplet_above_the_closed_shell_at_this_structure_and_k_point_eV": 3.42, "nearest_and_most_shifted_atoms": {"columns": "atom, x, y and z (Å from the defect's middle), Bader charge (e), and initial-state shift (eV; Cl 2p, Ga 2p, Li 1s and O 1s) from its own site in the perfect crystal, or for one of the defect's own atoms from its reference", "rows": ["Li1 -0.452 0.001 -1.047 +0.84 +0.12", "Cl2 0.453 -0.001 1.048 -0.64 -1.44", "O3 -1.316 -1.571 -0.811 -1.33 -1.77", "O4 -1.318 1.575 -0.816 -1.32 -1.77", "O5 1.188 0.005 -1.900 -1.32 -1.37", "Ga6 -0.157 1.642 2.568 +1.95 +0.15", "Ga7 -0.155 -1.642 2.576 +1.95 +0.15", "O8 2.704 -1.537 0.069 -1.30 -0.41", "O9 -0.290 0.001 3.851 -1.31 +0.01", "O10 2.702 1.550 0.066 -1.30 -0.41", "O11 -0.626 -1.504 -3.547 -1.30 -0.33", "O12 -2.985 0.009 -2.510 -1.31 -0.45", "O13 -0.622 1.517 -3.548 -1.30 -0.35", "O14 1.765 1.554 3.180 -1.31 -0.16", "O15 1.770 -1.548 3.187 -1.31 -0.15", "Ga16 -1.642 0.008 -3.796 +1.90 -0.31", "Ga17 -0.268 2.974 -0.475 +1.91 -0.67", "Ga18 -0.273 -2.976 -0.464 +1.91 -0.67", "Ga19 -3.131 -1.523 -1.066 +1.98 -0.61", "Ga20 -3.132 1.533 -1.076 +1.98 -0.61", "Ga21 1.297 1.486 -3.173 +1.99 -0.53"]}, "references": {"Cl_O(+1)": "One Cl lies 0.37 Å from a 3-fold site of O, with 3 Ga at 2.27 to 2.39 Å and 5 O at 2.84 to 2.88 Å. The site of O that holds Cl is of kind 3 of 3, which has 3 Ga at 1.84 to 1.94 Å in the perfect crystal.", "Li_Ga(-2)": "One Li lies on a 6-fold site of Ga, with 6 O at 1.98 to 2.26 Å. The site of Ga that holds Li is of kind 2 of 2, which has 6 O at 1.94 to 2.07 Å in the perfect crystal."}, "primitive_cell_Å": ["0.0000 3.0398 0.0000", "-1.3888 0.0000 5.6410", "6.1283 -1.5199 0.0022"], "supercell_matrix": [[-2, -2, -1], [-4, 1, 0], [1, -1, -2]], "nearest_image_Å": 12.6}, "run_times": ["r²SCAN relaxation in VASP, with core levels and a triplet's single point, 3 runs (170 atoms): 1,402 to 2,384 s each on 16 vCPUs (AMD EPYC, Intel Xeon).", "r²SCAN relaxation of the perfect cell in VASP, with core levels (170 atoms): 1,010 s on 16 vCPUs (AMD EPYC).", "r²SCAN single point in VASP, and its Bader charges in critic2, 4 runs (170 atoms): 614 to 1,062 s each on 16 vCPUs (AMD EPYC).", "r²SCAN single points without a core hole and with each, in VASP, from a semilocal warm-up, 4 runs (170 atoms): 544 to 1,815 s each on 16 vCPUs (AMD EPYC).", "HSE06 single point without a core hole, in VASP, from a semilocal warm-up, 4 runs (170 atoms): 2,408 to 3,695 s each on 16 vCPUs (AMD EPYC, Intel Xeon).", "HSE06 single point with a core hole, in VASP, from a semilocal warm-up, 8 runs (170 atoms): 2,619 to 4,122 s each on 16 vCPUs (AMD EPYC, Intel Xeon).", "PBEsol single points without a core hole and with each, in VASP, from a semilocal warm-up, 4 runs (170 atoms): 421 to 1,497 s each on 16 vCPUs (AMD EPYC).", "PBEsol single point without a core hole, in VASP, from a semilocal warm-up (170 atoms): 371 s on 16 vCPUs (AMD EPYC)."]}